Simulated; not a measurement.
{"material": "amorphous Si₀.₉Y₀.₁O₁.₆₇N₀.₁₉ on 3C-SiC", "family": "amorphous insulators on silicon, germanium and other cubic channels", "design": {"channel": "3C-SiC", "host": "Si", "guest": "Y", "share": 0.1, "nitrogen": 0.1}, "what": "one cell of amorphous Si₀.₉Y₀.₁O₁.₆₇N₀.₁₉", "formula": "Y4N8O66Si36", "method": "Quenched from the melt with the learned potential PET-MAD, which also gave the vibrations, and relaxed with its cell in r²SCAN (our DFT code). The gap with vibrations is from one snapshot, so its difference from the gap at rest is noisy. A gap is at Γ. It passes over one filled level for every 20 anions, and up to as many empty ones that are spread over fewer than ten atoms. The optical permittivity is from r²SCAN in VASP.", "check_against_measurements": {"summary": "This method failed its check, against internal photoemission from one group on 12 channels and photoemission from seven groups on silicon. Between channels, a change in the insulator's conduction edge over the channel's valence edge was 0.68 eV off (root mean square), where 0.5 was allowed and predicting no change gives 0.70. A change of insulator was 0.69 eV off for electrons, against 0.64, and 0.87 for holes, against 0.92. Without silica, both were about twice as far off as predicting no change. Against internal photoemission, the conduction edges of insulators other than silica lay 0.5 eV too low on silicon, on average, and 0.5 eV too high on germanium. Barriers for holes were 0.7 eV too high on average, and Al₂O₃'s and HfO₂'s on silicon 0.9 to 2.3 eV too high. Nine of the alloy channels weren't compared, SiGe among them. The channel's gap, which the barrier for electrons subtracts, is unchecked, as are the density, the permittivity and the bonds.", "properties": {}}, "caveats": ["By our own rule, a cell is partly crystallised if its cations' strongest Bragg peak is over half a perfect crystal's. Glassy ones have 0.15 to 0.4 of it, and some lie between.", "The hybrid's gaps of these glasses can miss those of real films by about 2 eV either way. Silica's is 9.9 eV against a measured 8.9 (Afanas'ev and Stesmans, 2000)."], "quench_ps": 13.8, "partly_crystallised": false, "density_g_cm3": 2.462, "optical_permittivity_zz": 2.382, "gap_ev": {"r2scan": 4.505, "hse06": 5.521, "dielectric_dependent_pbe0": 7.849, "dielectric_dependent_pbe0_with_vibrations": 7.822}, "cations": {"Si": {"anions_around": 3.972, "median_bond_angstrom": 1.631}, "Y": {"anions_around": 5.0, "median_bond_angstrom": 2.242}}, "largest_force_left_ev_angstrom": 0.042, "structure_from_learned_potential": {"lattice_angstrom": [[11.985, 0.0, 0.0], [0.0, 11.985, 0.0], [0.0, 0.0, 11.985]], "sites_fractional": [["Si", 0.6775, 0.3525, 0.7042], ["O", 0.2456, 0.0858, 0.9627], ["O", 0.2018, 0.5969, 0.2354], ["O", 0.1553, 0.4037, 0.7194], ["O", 0.1602, 0.8189, 0.2649], ["O", 0.1237, 0.8078, 0.8257], ["Si", 0.3173, 0.5305, 0.2156], ["Si", 0.8374, 0.5546, 0.0888], ["O", 0.1239, 0.2013, 0.8117], ["Si", 0.7313, 0.6764, 0.3955], ["O", 0.5499, 0.6594, 0.099], ["O", 0.7942, 0.3025, 0.6387], ["Si", 0.3723, 0.1007, 0.9154], ["Y", 0.2745, 0.7131, 0.845], ["O", 0.5783, 0.9454, 0.548], ["O", 0.5063, 0.7604, 0.6186], ["O", 0.9059, 0.736, 0.6207], ["Y", 0.0111, 0.7185, 0.969], ["O", 0.7906, 0.9891, 0.094], ["O", 0.2805, 0.1421, 0.5787], ["Si", 0.3998, 0.6706, 0.4016], ["Si", 0.1527, 0.2961, 0.0678], ["O", 0.6397, 0.6529, 0.2977], ["O", 0.039, 0.6606, 0.3563], ["Si", 0.5374, 0.9723, 0.675], ["Si", 0.1994, 0.4901, 0.0158], ["O", 0.3268, 0.4047, 0.2661], ["N", 0.6896, 0.7837, 0.4732], ["O", 0.8756, 0.7556, 0.8458], ["O", 0.759, 0.4443, 0.0898], ["O", 0.0243, 0.3709, 0.537], ["O", 0.9004, 0.2561, 0.3989], ["O", 0.4426, 0.1892, 0.9872], ["O", 0.138, 0.5538, 0.5638], ["Si", 0.2411, 0.2241, 0.4793], ["Si", 0.1401, 0.4235, 0.5817], ["O", 0.7656, 0.1002, 0.5361], ["O", 0.8372, 0.7387, 0.3327], ["O", 0.6763, 0.0667, 0.9204], ["Si", 0.1658, 0.6968, 0.3215], ["Si", 0.3325, 0.2712, 0.2486], ["O", 0.606, 0.373, 0.594], ["Si", 0.5245, 0.1858, 0.0964], ["O", 0.3167, 0.2137, 0.3698], ["N", 0.3043, 0.6645, 0.6665], ["O", 0.6956, 0.4679, 0.7744], ["Si", 0.3061, 0.0666, 0.6867], ["Si", 0.5513, 0.5954, 0.2178], ["O", 0.071, 0.1999, 0.0193], ["O", 0.4287, 0.7702, 0.8977], ["Si", 0.5135, 0.8719, 0.8969], ["Si", 0.8332, 0.7224, 0.7291], ["Si", 0.12, 0.1165, 0.9241], ["Si", 0.4396, 0.6434, 0.6309], ["O", 0.8947, 0.1845, 0.1709], ["Si", 0.6341, 0.5877, 0.7799], ["N", 0.6204, 0.8569, 0.9965], ["O", 0.6174, 0.2816, 0.0842], ["Si", 0.886, 0.0437, 0.1787], ["Si", 0.8303, 0.1662, 0.6302], ["Si", 0.0932, 0.9307, 0.7818], ["O", 0.5777, 0.4622, 0.2083], ["Si", 0.2081, 0.6721, 0.5625], ["O", 0.9988, 0.9217, 0.6875], ["O", 0.3173, 0.5168, 0.0788], ["O", 0.1248, 0.8389, 0.046], ["O", 0.2411, 0.352, 0.5272], ["O", 0.1144, 0.194, 0.4419], ["O", 0.7162, 0.6684, 0.7041], ["N", 0.0011, 0.9763, 0.1933], ["N", 0.4201, 0.6082, 0.2743], ["O", 0.9502, 0.8978, 0.4786], ["O", 0.1646, 0.5945, 0.9406], ["O", 0.1156, 0.4223, 0.1049], ["O", 0.1169, 0.7717, 0.5777], ["O", 0.6531, 0.2642, 0.8049], ["Si", 0.6805, 0.1314, 0.804], ["O", 0.2016, 0.9937, 0.729], ["O", 0.5102, 0.5764, 0.7263], ["Y", 0.7857, 0.9469, 0.443], ["Y", 0.7312, 0.3872, 0.462], ["O", 0.0485, 0.0121, 0.8831], ["O", 0.9803, 0.749, 0.1625], ["O", 0.447, 0.5909, 0.5041], ["O", 0.8064, 0.1164, 0.7539], ["O", 0.7614, 0.5574, 0.4502], ["O", 0.4671, 0.7895, 0.4093], ["O", 0.8882, 0.5608, 0.2166], ["O", 0.2334, 0.2414, 0.1594], ["O", 0.4466, 0.218, 0.2025], ["O", 0.8063, 0.0707, 0.301], ["O", 0.5746, 0.8894, 0.7759], ["Si", 0.0715, 0.8618, 0.1667], ["Si", 0.9365, 0.6753, 0.2685], ["O", 0.3506, 0.1479, 0.7882], ["N", 0.2598, 0.6878, 0.4289], ["O", 0.4384, 0.9848, 0.9175], ["N", 0.7268, 0.3087, 0.2839], ["Si", 0.67, 0.99, 0.0339], ["O", 0.5802, 0.0622, 0.11], ["Si", 0.8269, 0.2115, 0.2868], ["Si", 0.1708, 0.3239, 0.8212], ["Si", 0.5606, 0.8141, 0.5065], ["Si", 0.9974, 0.8341, 0.5827], ["N", 0.2144, 0.3619, 0.9441], ["O", 0.403, 0.9782, 0.6633], ["O", 0.9622, 0.1722, 0.5979], ["O", 0.5887, 0.0899, 0.7136], ["Si", 0.0003, 0.2445, 0.4908], ["O", 0.7642, 0.6733, 0.0708], ["O", 0.9339, 0.5583, 0.9986], ["Si", 0.674, 0.3727, 0.1687], ["Si", 0.6452, 0.7122, 0.0184], ["O", 0.632, 0.6447, 0.9004]]}, "structure_after_r2scan": {"lattice_angstrom": [[12.166, 0.244, -0.254], [0.244, 11.657, 0.075], [-0.254, 0.075, 12.066]], "sites_fractional": [["Si", 0.6917, 0.3598, 0.7021], ["O", 0.2412, 0.0784, 0.9643], ["O", 0.1987, 0.5896, 0.2347], ["O", 0.1958, 0.3734, 0.7145], ["O", 0.1521, 0.8138, 0.2726], ["O", 0.1377, 0.7981, 0.83], ["Si", 0.3166, 0.5254, 0.2158], ["Si", 0.8318, 0.5553, 0.0941], ["O", 0.1102, 0.198, 0.8183], ["Si", 0.7239, 0.6834, 0.3922], ["O", 0.5409, 0.6725, 0.0939], ["O", 0.8002, 0.2992, 0.6356], ["Si", 0.361, 0.1092, 0.9242], ["Y", 0.2872, 0.696, 0.8423], ["O", 0.5545, 0.958, 0.5434], ["O", 0.5094, 0.7632, 0.6128], ["O", 0.9112, 0.7357, 0.623], ["Y", 0.0224, 0.7059, 0.9736], ["O", 0.7884, 0.9959, 0.0937], ["O", 0.2544, 0.1481, 0.582], ["Si", 0.3962, 0.6691, 0.4007], ["Si", 0.1591, 0.2844, 0.0649], ["O", 0.6331, 0.659, 0.2932], ["O", 0.0378, 0.6505, 0.3595], ["Si", 0.5331, 0.9882, 0.671], ["Si", 0.2106, 0.4731, 0.0084], ["O", 0.3295, 0.397, 0.2707], ["N", 0.6791, 0.797, 0.4638], ["O", 0.8929, 0.7588, 0.8457], ["O", 0.7517, 0.4468, 0.0899], ["O", 0.0306, 0.3629, 0.5546], ["O", 0.8947, 0.2649, 0.4032], ["O", 0.4281, 0.1981, 0.9964], ["O", 0.1413, 0.5492, 0.5811], ["Si", 0.2305, 0.2227, 0.4681], ["Si", 0.15, 0.4135, 0.5883], ["O", 0.7673, 0.0935, 0.5328], ["O", 0.8324, 0.74, 0.3354], ["O", 0.6763, 0.072, 0.9153], ["Si", 0.1608, 0.686, 0.3246], ["Si", 0.3347, 0.26, 0.2528], ["O", 0.6133, 0.3842, 0.5951], ["Si", 0.5197, 0.1894, 0.1007], ["O", 0.3128, 0.1972, 0.3706], ["N", 0.3173, 0.659, 0.6641], ["O", 0.7196, 0.4765, 0.7695], ["Si", 0.2898, 0.0765, 0.6907], ["Si", 0.5418, 0.6059, 0.2129], ["O", 0.0695, 0.1921, 0.0265], ["O", 0.4298, 0.7791, 0.8877], ["Si", 0.5126, 0.8805, 0.8877], ["Si", 0.8434, 0.7281, 0.7312], ["Si", 0.1112, 0.1109, 0.9274], ["Si", 0.4497, 0.6428, 0.6273], ["O", 0.8891, 0.1961, 0.1726], ["Si", 0.648, 0.5956, 0.7808], ["N", 0.6189, 0.8629, 0.9897], ["O", 0.6075, 0.2861, 0.0836], ["Si", 0.8818, 0.0516, 0.1789], ["Si", 0.8345, 0.1577, 0.6271], ["Si", 0.0987, 0.924, 0.7863], ["O", 0.568, 0.4699, 0.1978], ["Si", 0.2142, 0.6637, 0.5655], ["O", 0.0064, 0.9195, 0.688], ["O", 0.3207, 0.5093, 0.0805], ["O", 0.114, 0.8351, 0.0555], ["O", 0.2367, 0.3559, 0.5045], ["O", 0.1046, 0.1961, 0.4301], ["O", 0.7227, 0.6866, 0.7126], ["N", 0.9956, 0.9797, 0.1995], ["N", 0.4146, 0.6121, 0.2712], ["O", 0.9544, 0.8956, 0.4779], ["O", 0.171, 0.5811, 0.9319], ["O", 0.1247, 0.4165, 0.0959], ["O", 0.1232, 0.7683, 0.5804], ["O", 0.668, 0.2723, 0.8032], ["Si", 0.6877, 0.1345, 0.7984], ["O", 0.2037, 0.9916, 0.7387], ["O", 0.5263, 0.5785, 0.7256], ["Y", 0.7921, 0.9444, 0.4313], ["Y", 0.7261, 0.39, 0.4607], ["O", 0.0483, 0.0013, 0.886], ["O", 0.9733, 0.7467, 0.169], ["O", 0.4552, 0.5885, 0.502], ["O", 0.8095, 0.1068, 0.7498], ["O", 0.7569, 0.5629, 0.453], ["O", 0.4547, 0.7936, 0.4072], ["O", 0.8839, 0.5559, 0.2229], ["O", 0.2395, 0.2276, 0.1614], ["O", 0.452, 0.2108, 0.2121], ["O", 0.8057, 0.0784, 0.2982], ["O", 0.5716, 0.8979, 0.7701], ["Si", 0.0619, 0.8594, 0.1732], ["Si", 0.9317, 0.6722, 0.2735], ["O", 0.3172, 0.1774, 0.7962], ["N", 0.2581, 0.6742, 0.4315], ["O", 0.4384, 0.0005, 0.9033], ["N", 0.7197, 0.3164, 0.2835], ["Si", 0.6703, 0.9948, 0.0286], ["O", 0.5792, 0.0626, 0.1036], ["Si", 0.8251, 0.2214, 0.2872], ["Si", 0.2077, 0.2871, 0.8176], ["Si", 0.5513, 0.8241, 0.501], ["Si", 0.0033, 0.8307, 0.5845], ["N", 0.2272, 0.3397, 0.9452], ["O", 0.4013, 0.0077, 0.6752], ["O", 0.963, 0.1591, 0.5928], ["O", 0.5933, 0.103, 0.7059], ["Si", 0.9984, 0.2432, 0.4942], ["O", 0.7554, 0.6775, 0.0822], ["O", 0.9244, 0.5598, 0.0064], ["Si", 0.6664, 0.379, 0.1649], ["Si", 0.6403, 0.716, 0.0191], ["O", 0.6368, 0.6438, 0.9034]]}, "run_times": ["r²SCAN and HSE06 on the channel's crystal in our DFT code (8 atoms): 9 s on 16 vCPUs (AMD EPYC).", "melt, quench and vibrations of the glass with PET-MAD, 6 runs (114 atoms): 2,465 to 4,131 s each on 4 vCPUs (AMD EPYC).", "r²SCAN relaxation of the glass in our DFT code, 6 runs (114 atoms): 252 to 622 s each on 16 vCPUs (Intel Xeon).", "levels of the glass in our DFT code, once with HSE06 and twice with dielectric-dependent PBE0, 6 runs (114 atoms): 255 to 846 s each on 16 vCPUs (Intel Xeon).", "melt and quench of the insulator on the channel with PET-MAD, 10 runs (235 atoms): 722 to 1,293 s each on 16 vCPUs (AMD EPYC, Intel Xeon).", "r²SCAN relaxation of the stack in our DFT code, 10 runs (235 atoms): 107 to 227 s each on 16 vCPUs (Intel Xeon)."]}